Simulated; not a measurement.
{"material": "amorphous SiO₂/largely crystalline HfO₂ with an oxide layer of 50% Ta and 50% Y, at 3.6×10¹⁴ cations/cm²", "family": "thinner and thicker dipole layers between amorphous silica and largely crystalline hafnia", "design": {"dopant": "Y", "codopant": "Ta", "share": 50, "cations": 4}, "added_cations_1e14_per_cm2": {"Ta": 1.81, "Y": 1.81}, "method": "Learned potentials made this structure. NEP89 quenched the two films, and PET-MAD relaxed them, and then, with every mass set to 25 u, melted the middle of the stack at 5000 K, held it at 3200 K for 4.5 ps, cooled it to 1400 K in 9 ps and then to 100 K, and relaxed it. r²SCAN at 500 eV (PAW, Γ point, dipole correction) then relaxed it for up to 12 steps, towards 0.12 eV/Å. Atoms tagged 0 stayed where the potentials put them, and those tagged 2 moved as one body. The undoped stacks' and crystalline oxides' values were calculated beforehand in the DFT code, with the same PAW files. A threshold shift is the vacuum step of a blank, which is the same stack with a layer of HfO₂, less this stack's. The blank's layer has as many cations as this one. What HSE06 adds to the blank is taken from a blank with eight. No cell was tested for whether bonds still join the silica to the hafnia.", "check_against_measurements": "At this dose the method failed its check. With La, Al and Y, mean shifts from the blank were 0.165 V off, where predicting no shift gives 0.166, though the three came out in the measured order. From the stack with no layer, which wasn't the check's zero, they were 0.05 V off. The measured values were interpolated or scaled from other doses, and the other elements and quantities are unchecked at this one. Measured with Ta alone, in other stacks: about +0.1 V from a cap of unknown dose (Sato et al., VLSI Symposium 2008). Measured with Y alone, in other stacks: −0.14 V for 0.1 nm of its oxide, and −0.22 V for 0.7 nm (Zheng et al., IEEE Transactions on Electron Devices, 2022).", "limits": "There is no silicon channel, gate metal or fixed charge, and the layer was put at the interface by hand. The potentials have no explicit long-range electrostatics. PET-MAD's energies favour large dipoles more than r²SCAN's do, so it probably exaggerates differences between layers. The slab's free faces can set its gap. The melt's height is fixed by an assumed volume for each oxide, which the added thickness mostly repeats.", "note": "This is one small glass. Its step scatters from glass to glass by 0.6 to 1.2 V, depending on the layer, so only the mean of many is a prediction. A state's shares are as the DFT code divides it among the atoms, and another division would give other shares.", "zero_of_the_shifts": "The blank only adds HfO₂ to HfO₂, which should shift nothing, yet its vacuum step lies 0.21 ± 0.05 V from that of the stack with no layer, for an unknown cause. So the zero of these shifts is unsure by about that much, and those from the blank were mostly more negative than the measured ones. This layer's mean shift is negative from the blank and positive from the stack with no layer, so the calculation doesn't show which way it moves a threshold.", "threshold_shift_of_all_cells_V": {"mean": -0.13, "standard_error": 0.082, "cells": 127, "mean_from_the_stack_with_no_layer": 0.084}, "r2SCAN": {"vacuum_step_hafnia_less_silica_eV": -0.551, "slab_gap_eV": 3.75, "highest_filled_state_shares": {"Si": 0.0, "O": 0.95, "Hf": 0.05, "Y": 0.0, "Ta": 0.0}, "lowest_empty_state_shares": {"Si": 0.01, "O": 0.35, "Hf": 0.13, "Y": 0.01, "Ta": 0.5}, "threshold_shift_V": -0.611, "largest_force_left_eV_per_angstrom": 0.102, "dopants": {"Ta": {"effective_coordination_number": 4.48, "oxygen_bond_angstrom": 1.906, "share_of_its_oxygens_on_Si": 0.22, "share_of_its_oxygens_on_Hf": 0.67}, "Y": {"effective_coordination_number": 4.13, "oxygen_bond_angstrom": 2.211, "share_of_its_oxygens_on_Si": 0.56, "share_of_its_oxygens_on_Hf": 0.56}}, "Si_O_Si_bridges": 44, "oxygens_on_one_Si": 8, "O_O_bonds": 0}, "structure_from_the_learned_potentials": {"cell_angstrom": [10.5, 10.5, 28.0], "elements": "Si Si O O Si O O Si O Si Si Si O O O O Si Si O O O O Si O O O O O Si O Si O O O O O Si O Si O Si O O O O O O O O O Si O Si Si Si Si O Si O O O O O Si Si O O O O O O Si O Hf O Hf O O O O O O O O O Hf O Hf Hf O O O O O O Hf Hf O Hf Hf O O O O O O Hf Hf O Hf Hf Hf O O Hf O Hf O O Hf O Hf O O Hf Hf O Hf O O O O O O Hf O O O O Hf O Hf O O O O O O Y O O Ta Y O Ta O", "tags": "011000010001101000101101010110100101011010111000000101110001111011010101222121111121211212211212111121122221112122212222222212112221112211221111111111111111", "positions_angstrom": [[4.136, 7.156, 6.383], [3.945, 0.825, 12.991], [7.503, 2.009, 10.801], [8.192, 3.64, 8.702], [0.783, 10.255, 6.035], [3.46, 0.611, 9.068], [5.888, 6.121, 8.602], [4.112, 6.54, 11.71], [10.328, 5.417, 7.98], [1.398, 2.364, 6.529], [1.23, 7.497, 5.954], [5.891, 6.023, 14.271], [5.372, 0.83, 12.162], [1.045, 3.868, 6.105], [2.777, 2.784, 10.268], [9.166, 0.664, 8.9], [3.33, 0.616, 7.46], [4.938, 7.411, 8.999], [4.609, 6.262, 13.241], [4.761, 0.127, 6.921], [3.66, 2.226, 13.712], [0.286, 6.95, 14.747], [5.347, 4.935, 7.58], [6.701, 2.683, 13.223], [4.253, 4.158, 8.489], [3.801, 10.11, 14.079], [7.31, 9.97, 7.136], [1.187, 6.354, 10.03], [9.395, 8.191, 10.971], [4.71, 5.647, 6.264], [8.442, 3.224, 10.244], [0.608, 2.029, 7.91], [0.932, 1.259, 5.4], [1.049, 0.708, 10.132], [3.703, 7.352, 7.942], [3.688, 5.15, 10.98], [5.804, 9.42, 7.205], [5.28, 3.178, 10.872], [8.395, 5.545, 12.402], [8.168, 1.87, 6.755], [10.448, 1.536, 9.298], [9.794, 10.191, 6.632], [2.654, 3.123, 16.728], [9.167, 1.378, 14.059], [2.827, 7.499, 11.844], [0.265, 6.257, 5.511], [1.03, 7.616, 7.584], [5.348, 8.243, 6.137], [2.071, 10.156, 7.054], [5.714, 8.797, 8.708], [7.937, 3.423, 7.128], [9.984, 2.723, 10.295], [8.584, 0.428, 7.379], [2.595, 1.163, 10.323], [4.013, 3.829, 10.095], [1.385, 6.863, 11.564], [6.418, 3.913, 6.951], [10.377, 4.962, 6.418], [2.784, 7.264, 5.527], [4.973, 7.356, 10.623], [0.382, 8.126, 11.782], [8.216, 4.474, 11.214], [8.631, 6.954, 11.676], [0.256, 6.779, 8.749], [6.201, 2.167, 11.744], [8.927, 7.776, 16.752], [2.973, 2.084, 6.83], [9.612, 7.738, 9.404], [0.846, 8.879, 5.184], [1.26, 5.652, 12.636], [8.918, 4.305, 6.173], [0.406, 5.517, 14.04], [3.549, 0.377, 22.752], [10.168, 7.375, 21.288], [6.035, 2.126, 20.988], [8.674, 5.555, 18.633], [6.032, 5.625, 20.995], [1.695, 5.981, 17.759], [4.651, 0.579, 19.095], [5.13, 2.191, 17.083], [1.196, 4.502, 15.048], [2.87, 0.535, 11.788], [0.783, 9.124, 20.996], [6.198, 7.325, 15.249], [0.781, 5.626, 21.001], [7.802, 8.879, 15.568], [10.275, 2.302, 17.179], [2.256, 2.126, 22.38], [5.884, 0.297, 17.591], [8.797, 3.874, 22.757], [8.758, 2.131, 20.792], [4.638, 9.309, 16.732], [7.497, 3.73, 18.609], [3.511, 2.132, 20.796], [6.896, 5.999, 17.725], [10.168, 3.875, 21.285], [3.493, 2.205, 18.474], [4.545, 7.203, 19.106], [0.878, 4.022, 17.402], [8.82, 2.177, 18.71], [6.033, 9.124, 20.993], [0.437, 9.022, 17.69], [9.994, 3.946, 19.152], [3.509, 9.123, 20.799], [3.546, 3.875, 22.754], [8.755, 5.624, 20.8], [2.254, 5.624, 22.385], [0.442, 7.238, 16.706], [2.384, 8.047, 16.023], [8.935, 9.175, 18.511], [2.254, 9.124, 22.383], [0.387, 0.376, 16.896], [8.797, 0.378, 22.747], [8.796, 7.375, 22.758], [7.503, 9.124, 22.381], [9.603, 7.319, 19.171], [10.171, 0.376, 21.28], [6.356, 3.874, 22.806], [3.506, 5.624, 20.798], [7.505, 2.126, 22.377], [3.546, 7.374, 22.753], [4.921, 0.376, 21.282], [6.358, 0.377, 22.806], [1.106, 3.874, 22.812], [3.328, 5.482, 18.774], [7.503, 5.624, 22.383], [4.734, 3.882, 18.998], [6.035, 4.102, 17.229], [1.108, 0.376, 22.806], [1.106, 7.377, 22.816], [6.355, 7.376, 22.809], [8.993, 9.669, 11.323], [1.138, 10.336, 15.087], [10.034, 0.435, 19.083], [4.918, 3.875, 21.281], [8.757, 9.121, 20.798], [6.672, 0.299, 15.437], [9.864, 5.383, 17.03], [0.783, 2.127, 20.993], [4.918, 7.373, 21.282], [8.964, 10.321, 16.61], [5.437, 7.416, 17.369], [6.893, 8.862, 17.779], [2.506, 0.499, 17.237], [7.557, 3.049, 16.09], [8.793, 8.926, 13.997], [7.482, 0.701, 18.658], [2.148, 3.726, 19.021], [10.188, 10.134, 13.091], [9.474, 4.992, 13.479], [5.536, 4.679, 15.117], [7.537, 1.846, 14.706], [3.361, 3.921, 14.904], [7.068, 5.733, 13.256], [2.961, 9.738, 15.776], [4.412, 5.598, 17.057]]}, "structure_after_r2SCAN": {"cell_angstrom": [10.5, 10.5, 28.0], "elements": "Si Si O O Si O O Si O Si Si Si O O O O Si Si O O O O Si O O O O O Si O Si O O O O O Si O Si O Si O O O O O O O O O Si O Si Si Si Si O Si O O O O O Si Si O O O O O O Si O Hf O Hf O O O O O O O O O Hf O Hf Hf O O O O O O Hf Hf O Hf Hf O O O O O O Hf Hf O Hf Hf Hf O O Hf O Hf O O Hf O Hf O O Hf Hf O Hf O O O O O O Hf O O O O Hf O Hf O O O O O O Y O O Ta Y O Ta O", "tags": "011000010001101000101101010110100101011010111000000101110001111011010101222121111121211212211212111121122221112122212222222212112221112211221111111111111111", "positions_angstrom": [[4.136, 7.156, 6.383], [3.886, 0.986, 12.922], [7.465, 2.097, 10.82], [8.192, 3.64, 8.702], [0.783, 10.255, 6.035], [3.46, 0.611, 9.068], [5.888, 6.121, 8.602], [3.93, 6.546, 11.652], [10.328, 5.417, 7.98], [1.398, 2.364, 6.529], [1.23, 7.497, 5.954], [5.732, 6.073, 14.044], [5.314, 0.963, 12.11], [1.045, 3.868, 6.105], [2.764, 2.789, 10.22], [9.166, 0.664, 8.9], [3.33, 0.616, 7.46], [4.938, 7.411, 8.999], [4.297, 6.163, 13.209], [4.761, 0.127, 6.921], [3.563, 2.428, 13.536], [0.054, 7.227, 14.477], [5.347, 4.935, 7.58], [6.728, 2.718, 13.274], [4.253, 4.158, 8.489], [3.71, 10.28, 13.988], [7.31, 9.97, 7.136], [1.2, 6.422, 9.992], [9.282, 8.289, 10.81], [4.71, 5.647, 6.264], [8.443, 3.258, 10.241], [0.608, 2.029, 7.91], [0.932, 1.259, 5.4], [1.025, 0.706, 10.114], [3.703, 7.352, 7.942], [3.506, 5.184, 10.894], [5.804, 9.42, 7.205], [5.263, 3.341, 10.936], [8.208, 5.689, 12.258], [8.168, 1.87, 6.755], [10.432, 1.546, 9.288], [9.794, 10.191, 6.632], [2.36, 3.328, 16.395], [9.227, 1.618, 13.845], [2.695, 7.554, 11.851], [0.265, 6.257, 5.511], [1.03, 7.616, 7.584], [5.348, 8.243, 6.137], [2.071, 10.156, 7.054], [5.714, 8.797, 8.708], [7.937, 3.423, 7.128], [9.972, 2.715, 10.307], [8.584, 0.428, 7.379], [2.571, 1.178, 10.29], [3.977, 3.86, 10.09], [1.242, 6.995, 11.505], [6.418, 3.913, 6.951], [10.377, 4.962, 6.418], [2.784, 7.264, 5.527], [4.86, 7.353, 10.617], [0.272, 8.282, 11.61], [8.266, 4.573, 11.113], [8.518, 7.094, 11.575], [0.256, 6.779, 8.749], [6.181, 2.293, 11.789], [8.645, 8.135, 16.363], [2.973, 2.084, 6.83], [9.549, 7.717, 9.296], [0.846, 8.879, 5.184], [0.925, 5.753, 12.475], [8.918, 4.305, 6.173], [0.121, 5.738, 13.905], [3.216, 0.65, 22.335], [9.836, 7.647, 20.872], [5.702, 2.398, 20.571], [8.372, 5.825, 18.268], [5.7, 5.897, 20.579], [1.35, 6.261, 17.478], [4.335, 0.817, 18.724], [4.825, 2.413, 16.746], [0.971, 4.76, 14.877], [2.826, 0.579, 11.748], [0.45, 9.396, 20.579], [5.998, 7.462, 14.88], [0.448, 5.898, 20.585], [7.462, 9.08, 15.151], [10.024, 2.585, 16.777], [1.923, 2.398, 21.963], [5.586, 0.514, 17.254], [8.464, 4.146, 22.34], [8.425, 2.403, 20.376], [4.342, 9.506, 16.505], [7.159, 4.043, 18.44], [3.178, 2.405, 20.379], [6.604, 6.23, 17.36], [9.835, 4.147, 20.868], [3.162, 2.43, 18.116], [4.248, 7.424, 18.699], [0.58, 4.298, 17.035], [8.458, 2.454, 18.228], [5.7, 9.396, 20.576], [0.08, 9.372, 17.297], [9.668, 4.195, 18.729], [3.176, 9.395, 20.383], [3.214, 4.147, 22.338], [8.422, 5.896, 20.383], [1.922, 5.896, 21.968], [0.13, 7.536, 16.437], [2.109, 8.226, 15.79], [8.588, 9.494, 18.132], [1.922, 9.396, 21.967], [0.102, 0.69, 16.483], [8.464, 0.65, 22.33], [8.463, 7.647, 22.342], [7.171, 9.396, 21.964], [9.315, 7.605, 18.739], [9.839, 0.648, 20.863], [6.023, 4.146, 22.389], [3.173, 5.896, 20.382], [7.173, 2.398, 21.96], [3.213, 7.646, 22.336], [4.588, 0.648, 20.865], [6.025, 0.649, 22.389], [0.773, 4.146, 22.395], [3.013, 5.729, 18.377], [7.171, 5.896, 21.966], [4.41, 4.133, 18.629], [5.775, 4.273, 17.012], [0.776, 0.648, 22.39], [0.773, 7.649, 22.399], [6.023, 7.648, 22.392], [8.864, 9.773, 11.06], [0.939, 10.523, 14.74], [9.71, 0.756, 18.642], [4.585, 4.147, 20.864], [8.425, 9.393, 20.381], [6.343, 0.431, 15.088], [9.54, 5.672, 16.644], [0.451, 2.399, 20.576], [4.586, 7.645, 20.866], [8.612, 10.767, 16.105], [5.148, 7.615, 16.991], [6.613, 9.089, 17.375], [2.188, 0.729, 16.949], [7.442, 2.953, 16.203], [8.55, 9.26, 13.665], [7.19, 0.866, 18.337], [1.841, 3.988, 18.651], [10.072, 10.37, 12.787], [9.13, 5.224, 13.505], [5.563, 4.742, 14.938], [7.621, 1.82, 14.718], [3.206, 4.173, 14.675], [6.72, 5.847, 12.818], [2.676, 9.921, 15.556], [4.09, 5.802, 16.62]]}, "run_times": ["melt and quench of 2 cells with the learned potential PET-MAD, 64 runs (156 atoms): 2,221 to 5,518 s each on 4 vCPUs (AMD EPYC, Intel Xeon).", "r²SCAN relaxation, 127 runs (156 atoms): 96 to 543 s each on 16 vCPUs (AMD EPYC, Intel Xeon).", "HSE06 single point, 4 runs (156 atoms): 345 to 803 s each on 16 vCPUs (AMD EPYC, Intel Xeon)."]}